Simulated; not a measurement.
{"formula": "Ag3SbI2F6", "space_group": "C2/m", "property": "electric field gradients and quadrupole couplings", "method": {"name": "r²SCAN", "program": "dft", "known_error": "In our tests on 74 crystals, 83 quadrupole couplings of various elements lay typically 10% from the measured ones, and within 25% four times in five, though small ones can be far off."}, "notes": ["The gradients are for atoms at rest. Vzz is the tensor's principal value of largest size. A coupling is the size of eQVzz/h, for the isotope's tabulated quadrupole moment Q (Stone, IAEA, INDC(NDS)-0833, 2021). A site's number counts its element's sites in the structure's order.", "Spin–orbit coupling is left out, which can move the gradients at and beside Sb and I. In our tests it moved some heavy elements' by next to nothing, and Bi's in Bi₂Se₃ by over half.", "The remaining notes are on the crystal's structure and ground state.", "r²SCAN puts Cu's and Ag's filled d levels too high, so such a compound's gap is typically 1 to 2 eV too narrow, and can close."], "structure": {"cell": {"a": 14.127, "b": 7.337, "c": 4.874, "beta": 92.77}, "sites": [["Ag", "2a", 0, 0, 0], ["Ag", "4f", 0.25, 0.25, 0.5], ["Sb", "2d", 0, 0.5, 0.5], ["I", "4i", 0.1893, 0, 0.1224], ["F", "4i", 0.3896, 0, 0.7076], ["F", "8j", 0.0561, 0.315, 0.7271]], "relaxed_in": "r²SCAN", "starting_structure": "a calculated one from the Alexandria database"}, "values": {"sites": {"Ag1": {"Vzz_1e21_V_per_m2": -12.4, "asymmetry": 0.44}, "Ag2": {"Vzz_1e21_V_per_m2": -13.1, "asymmetry": 0.21}, "Sb": {"Vzz_1e21_V_per_m2": 1.76, "asymmetry": 0.08, "isotope": "121Sb", "quadrupole_coupling_size_MHz": 23.1, "highest_NQR_line_MHz": 6.93}, "I": {"Vzz_1e21_V_per_m2": 20.9, "asymmetry": 0.57, "Vzz_axis": "at 36° to its shortest bond (to Ag)", "isotope": "127I", "quadrupole_coupling_size_MHz": 348, "highest_NQR_line_MHz": 98.9}, "F1": {"Vzz_1e21_V_per_m2": 14.9, "asymmetry": 0.01}, "F2": {"Vzz_1e21_V_per_m2": 15.3, "asymmetry": 0.09}}}, "ground_state": {"method": "r²SCAN", "program": "dft", "energy_above_hull_meV_per_atom": 0, "magnetic_order": "none"}, "notes_on_the_results": {"notes": ["By Löwdin's projections, I's p orbital along the axis of Vzz holds 1.71 electrons, and the two across it 1.83 each on average. These counts move charge from anions to cations, so they compare only between sites with like neighbours, and to about 0.03 electron. In our tests an imbalance of under 0.2 electron followed the gradient poorly."]}, "run_times": {"this_property": ["r²SCAN single point with electric field gradients (12 atoms, 150 k-points): 30 s on 4 vCPUs (Intel Xeon).", "r²SCAN single point (12 atoms, 150 k-points): 38 s on 4 vCPUs (Intel Xeon).", "Together these used 4.5 vCPU-minutes."]}}